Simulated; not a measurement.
{"material": "amorphous SiO₂/largely crystalline HfO₂ with an oxide layer of 75% Ge and 25% Mg", "family": "dipole layers between amorphous silica and largely crystalline hafnia", "design": {"dopant": "Mg", "codopant": "Ge", "share": 75}, "added_cations_1e14_per_cm2": {"Ge": 5.44, "Mg": 1.81}, "method": "Learned potentials made this structure. NEP89 quenched the two films, and PET-MAD relaxed them, and then, with every mass set to 25 u, melted the middle of the stack at 5000 K, held it at 3200 K for 4.5 ps, cooled it to 1400 K in 9 ps and then to 100 K, and relaxed it. r²SCAN at 500 eV (PAW, Γ point, dipole correction) then relaxed it for up to 12 steps, towards 0.12 eV/Å. Atoms tagged 0 stayed where the potentials put them, and those tagged 2 moved as one body. The undoped stacks' and crystalline oxides' values were calculated beforehand in the DFT code, with the same PAW files. A threshold shift is the vacuum step of a blank, which is the same stack with a layer of HfO₂, less this stack's.", "check_against_measurements": "This method missed its check: for six elements, differences between mean shifts were 0.32 V off, where 0.25 was allowed and predicting no change gives 0.44. That supports a large change's direction, and not its size. The other quantities are unchecked. No measured shift was compared for Ge.", "limits": "There is no silicon channel, gate metal or fixed charge, and the layer was put at the interface by hand. The potentials have no explicit long-range electrostatics. PET-MAD's energies favour large dipoles more than r²SCAN's do, so it probably exaggerates differences between layers. The slab's free faces can set its gap. The melt's height is fixed by an assumed volume for each oxide, which the added thickness mostly repeats.", "note": "This is one small glass. Its step scatters from glass to glass by 0.6 to 1.2 V, depending on the layer, so only the mean of many is a prediction. A state's shares are as the DFT code divides it among the atoms, and another division would give other shares.", "zero_of_the_shifts": "The blank only adds HfO₂ to HfO₂, which should shift nothing, yet its vacuum step lies 0.26 ± 0.05 V from that of the stack with no layer, for an unknown cause. So the zero of these shifts is unsure by about that much, and those from the blank were mostly more negative than the measured ones. This layer's mean shift is negative from the blank and positive from the stack with no layer, so the calculation doesn't show which way it moves a threshold.", "threshold_shift_of_all_cells_V": {"mean": -0.193, "standard_error": 0.07, "cells": 127, "mean_from_the_stack_with_no_layer": 0.063}, "r2SCAN": {"vacuum_step_hafnia_less_silica_eV": -0.99, "slab_gap_eV": 4.131, "highest_filled_state_shares": {"O": 0.95, "Si": 0.0, "Hf": 0.04, "Ge": 0.01, "Mg": 0.0}, "lowest_empty_state_shares": {"O": 0.62, "Si": 0.06, "Hf": 0.1, "Ge": 0.16, "Mg": 0.06}, "threshold_shift_V": -0.851, "largest_force_left_eV_per_angstrom": 0.107, "dopants": {"Ge": {"effective_coordination_number": 3.96, "oxygen_bond_angstrom": 1.75, "share_of_its_oxygens_on_Si": 0.38, "share_of_its_oxygens_on_Hf": 0.48}, "Mg": {"effective_coordination_number": 4.18, "oxygen_bond_angstrom": 2.018, "share_of_its_oxygens_on_Si": 0.3, "share_of_its_oxygens_on_Hf": 0.8}}, "Si_O_Si_bridges": 43, "oxygens_on_one_Si": 10, "O_O_bonds": 0}, "structure_from_the_learned_potentials": {"cell_angstrom": [10.5, 10.5, 29.0], "elements": "O Si O Si O O Si Si O Si O Si O O O O Si O O O O Si Si O O O Si O O O O O Si O O O O Si O O O O Si O O Si Si Si O O O Si O O Si O O O O O O Si Si O O O O O Si Si Si Si O Hf O O Hf O O O Hf Hf O O O Hf O Hf O Hf O O Hf O O O O Hf O O O O O Hf Hf O O Hf Hf O O Hf Hf O Hf O O Hf O O O O O O O O Hf O Hf O Hf O O O O O O Hf O O O Hf Hf Hf O O O Ge O O O Ge O Mg Ge O Mg Ge O O O O O Ge O Ge", "tags": "0011100001111100010101111001100101010111011010111111001101100000000000111122222221121211112122221211111121212222222221211112222111221212111121111111111111111111111111", "positions_angstrom": [[10.264, 2.8, 5.472], [2.263, 7.018, 7.016], [3.535, 2.926, 13.889], [8.217, 10.026, 14.492], [3.919, 6.686, 10.811], [3.798, 2.827, 8.261], [10.419, 5.594, 7.512], [8.931, 3.667, 5.98], [3.517, 6.931, 6.013], [4.966, 5.43, 10.885], [4.254, 1.246, 10.151], [3.671, 2.759, 9.855], [7.897, 4.025, 11.094], [6.0, 9.934, 10.989], [2.628, 7.058, 8.597], [5.298, 7.05, 7.837], [6.586, 6.3, 8.429], [9.606, 10.099, 13.678], [7.691, 7.498, 8.494], [9.037, 6.334, 10.552], [1.378, 5.684, 6.833], [0.562, 10.395, 12.917], [5.733, 9.999, 12.594], [9.272, 2.238, 9.886], [0.462, 10.415, 11.294], [4.754, 1.205, 6.32], [3.985, 2.627, 6.657], [6.763, 1.741, 9.941], [1.169, 1.346, 13.294], [5.816, 10.239, 8.29], [1.142, 0.468, 6.102], [10.065, 6.321, 15.508], [9.658, 3.0, 8.542], [10.468, 4.201, 11.664], [2.437, 2.69, 6.108], [2.372, 4.825, 12.747], [10.167, 6.987, 8.288], [9.083, 5.068, 11.553], [4.608, 3.996, 10.251], [6.967, 9.322, 13.563], [7.506, 3.908, 5.194], [4.332, 5.194, 14.89], [5.693, 0.515, 9.781], [3.308, 9.922, 7.412], [5.607, 1.047, 13.065], [5.055, 7.336, 6.25], [0.606, 9.418, 10.01], [9.065, 7.426, 9.368], [6.244, 5.905, 9.989], [8.102, 1.732, 12.254], [1.687, 8.326, 10.578], [3.802, 4.515, 13.516], [1.452, 8.335, 6.508], [1.031, 9.946, 8.508], [2.469, 6.976, 10.162], [2.25, 3.093, 10.619], [5.306, 8.948, 6.026], [1.567, 5.682, 10.441], [4.99, 5.027, 12.467], [5.923, 6.235, 5.384], [10.247, 4.506, 8.694], [1.723, 9.815, 7.087], [6.281, 4.722, 5.956], [6.855, 5.044, 7.445], [4.933, 3.802, 6.028], [8.547, 2.899, 7.363], [9.44, 5.187, 6.29], [0.447, 2.175, 7.957], [0.943, 2.064, 6.387], [4.836, 10.209, 6.984], [1.559, 4.387, 11.394], [7.96, 2.427, 10.794], [6.129, 5.266, 17.952], [7.427, 9.462, 17.918], [0.59, 6.438, 23.742], [0.584, 8.88, 23.804], [9.339, 2.492, 23.381], [2.335, 6.487, 21.784], [4.085, 6.437, 23.741], [2.336, 1.24, 21.8], [2.335, 7.733, 23.373], [9.931, 2.589, 16.582], [7.507, 0.207, 20.05], [9.336, 9.212, 21.991], [9.572, 8.853, 9.898], [5.838, 2.492, 23.381], [2.941, 9.219, 17.758], [1.83, 2.983, 19.692], [9.142, 6.396, 18.329], [2.351, 6.167, 19.376], [5.833, 6.491, 21.783], [1.254, 2.288, 15.843], [0.588, 5.074, 22.266], [2.336, 3.958, 21.984], [7.587, 8.88, 23.806], [0.587, 3.636, 23.8], [6.001, 0.343, 17.888], [9.336, 7.736, 23.374], [0.604, 1.969, 18.546], [10.098, 4.275, 17.586], [7.134, 8.03, 19.353], [4.071, 10.352, 20.204], [5.796, 8.303, 16.914], [4.557, 3.857, 18.416], [4.086, 10.326, 22.282], [0.724, 10.442, 20.211], [9.339, 6.488, 21.787], [8.043, 4.299, 18.674], [7.588, 10.328, 22.284], [5.838, 3.962, 21.986], [7.588, 1.194, 23.759], [2.337, 2.49, 23.382], [0.586, 10.326, 22.282], [9.34, 3.958, 21.982], [7.59, 5.074, 22.263], [0.59, 1.193, 23.758], [4.085, 8.878, 23.802], [9.493, 0.938, 19.466], [4.088, 1.192, 23.757], [7.372, 5.452, 20.192], [0.898, 7.726, 19.868], [2.548, 4.201, 18.33], [3.806, 2.343, 19.55], [5.838, 9.216, 21.994], [7.59, 3.637, 23.796], [5.837, 1.244, 21.8], [5.836, 7.734, 23.373], [5.066, 3.012, 16.671], [9.381, 7.65, 19.848], [7.688, 1.044, 14.905], [4.086, 5.074, 22.265], [2.336, 9.213, 21.991], [6.61, 3.535, 14.166], [9.337, 1.239, 21.801], [8.094, 9.134, 15.842], [7.585, 6.44, 23.737], [6.314, 2.889, 19.051], [2.43, 9.285, 19.67], [0.926, 4.814, 20.17], [4.017, 6.523, 17.868], [4.086, 3.635, 23.798], [6.019, 4.547, 15.795], [5.615, 1.134, 19.724], [5.642, 6.652, 19.568], [8.795, 5.729, 12.994], [1.451, 6.587, 17.592], [3.723, 7.722, 19.959], [8.933, 5.262, 14.66], [9.508, 3.638, 14.86], [3.627, 8.07, 15.27], [8.73, 1.03, 17.462], [10.45, 5.953, 17.164], [4.38, 9.208, 12.951], [6.694, 7.824, 15.221], [4.01, 8.061, 17.004], [4.206, 5.152, 20.114], [6.803, 1.857, 16.964], [2.312, 1.851, 14.548], [7.386, 6.006, 15.244], [9.305, 9.309, 18.775], [8.872, 2.826, 19.587], [7.754, 3.535, 16.767], [3.259, 0.426, 15.007], [3.151, 9.377, 14.212], [1.568, 9.226, 13.485], [6.981, 2.007, 13.57]]}, "structure_after_r2SCAN": {"cell_angstrom": [10.5, 10.5, 29.0], "elements": "O Si O Si O O Si Si O Si O Si O O O O Si O O O O Si Si O O O Si O O O O O Si O O O O Si O O O O Si O O Si Si Si O O O Si O O Si O O O O O O Si Si O O O O O Si Si Si Si O Hf O O Hf O O O Hf Hf O O O Hf O Hf O Hf O O Hf O O O O Hf O O O O O Hf Hf O O Hf Hf O O Hf Hf O Hf O O Hf O O O O O O O O Hf O Hf O Hf O O O O O O Hf O O O Hf Hf Hf O O O Ge O O O Ge O Mg Ge O Mg Ge O O O O O Ge O Ge", "tags": "0011100001111100010101111001100101010111011010111111001101100000000000111122222221121211112122221211111121212222222221211112222111221212111121111111111111111111111111", "positions_angstrom": [[10.264, 2.8, 5.472], [2.263, 7.018, 7.016], [3.652, 2.95, 13.848], [8.339, 10.1, 14.415], [3.924, 6.709, 10.803], [3.798, 2.827, 8.261], [10.419, 5.594, 7.512], [8.931, 3.667, 5.98], [3.517, 6.931, 6.013], [4.965, 5.447, 10.866], [4.276, 1.249, 10.152], [3.676, 2.756, 9.856], [7.915, 4.023, 11.045], [6.066, 9.952, 10.952], [2.628, 7.058, 8.597], [5.298, 7.05, 7.837], [6.586, 6.3, 8.429], [9.734, 10.196, 13.626], [7.691, 7.498, 8.494], [9.039, 6.313, 10.503], [1.378, 5.684, 6.833], [0.669, 10.463, 12.836], [5.826, 10.02, 12.558], [9.291, 2.212, 9.869], [0.506, 10.47, 11.224], [4.754, 1.205, 6.32], [3.985, 2.627, 6.657], [6.766, 1.77, 9.894], [1.318, 1.398, 13.181], [5.816, 10.239, 8.29], [1.142, 0.468, 6.102], [10.178, 6.402, 15.353], [9.658, 3.0, 8.542], [10.481, 4.181, 11.631], [2.437, 2.69, 6.108], [2.399, 4.809, 12.733], [10.167, 6.987, 8.288], [9.106, 5.057, 11.505], [4.587, 4.014, 10.245], [7.11, 9.378, 13.475], [7.506, 3.908, 5.194], [4.379, 5.252, 14.842], [5.712, 0.53, 9.766], [3.308, 9.922, 7.412], [5.657, 1.06, 13.034], [5.055, 7.336, 6.25], [0.608, 9.415, 9.998], [9.066, 7.433, 9.358], [6.248, 5.906, 9.979], [8.132, 1.722, 12.199], [1.668, 8.31, 10.572], [3.845, 4.543, 13.489], [1.452, 8.335, 6.508], [1.031, 9.946, 8.508], [2.467, 6.97, 10.161], [2.253, 3.066, 10.613], [5.306, 8.948, 6.026], [1.594, 5.657, 10.432], [5.023, 5.062, 12.441], [5.923, 6.235, 5.384], [10.247, 4.506, 8.694], [1.723, 9.815, 7.087], [6.281, 4.722, 5.956], [6.855, 5.044, 7.445], [4.933, 3.802, 6.028], [8.547, 2.899, 7.363], [9.44, 5.187, 6.29], [0.447, 2.175, 7.957], [0.943, 2.064, 6.387], [4.836, 10.209, 6.984], [1.575, 4.363, 11.388], [7.972, 2.426, 10.753], [6.21, 5.353, 17.805], [7.507, 9.568, 17.781], [0.658, 6.561, 23.594], [0.652, 9.003, 23.656], [9.407, 2.615, 23.233], [2.403, 6.61, 21.636], [4.153, 6.56, 23.593], [2.404, 1.363, 21.652], [2.403, 7.856, 23.225], [10.031, 2.665, 16.496], [7.574, 0.32, 19.913], [9.404, 9.335, 21.842], [9.575, 8.85, 9.91], [5.906, 2.615, 23.233], [3.046, 9.323, 17.629], [1.904, 3.097, 19.549], [9.236, 6.527, 18.162], [2.429, 6.284, 19.242], [5.901, 6.614, 21.635], [1.335, 2.298, 15.74], [0.657, 5.198, 22.117], [2.404, 4.081, 21.836], [7.655, 9.003, 23.658], [0.655, 3.76, 23.652], [6.07, 0.43, 17.762], [9.404, 7.859, 23.226], [0.679, 2.081, 18.404], [10.198, 4.394, 17.432], [7.19, 8.132, 19.184], [4.134, 10.47, 20.061], [5.863, 8.427, 16.703], [4.632, 3.955, 18.282], [4.154, 10.449, 22.134], [0.802, 10.559, 20.063], [9.407, 6.611, 21.639], [8.128, 4.413, 18.522], [7.656, 10.451, 22.136], [5.906, 4.085, 21.838], [7.656, 1.318, 23.61], [2.405, 2.613, 23.234], [0.654, 10.45, 22.134], [9.408, 4.081, 21.834], [7.658, 5.197, 22.115], [0.658, 1.316, 23.61], [4.153, 9.001, 23.654], [9.563, 1.033, 19.34], [4.156, 1.315, 23.609], [7.469, 5.579, 20.041], [0.961, 7.828, 19.715], [2.628, 4.308, 18.192], [3.883, 2.455, 19.422], [5.906, 9.339, 21.846], [7.658, 3.76, 23.648], [5.905, 1.367, 21.652], [5.904, 7.857, 23.225], [5.16, 3.089, 16.554], [9.457, 7.75, 19.71], [7.77, 1.094, 14.834], [4.154, 5.197, 22.117], [2.404, 9.336, 21.843], [6.685, 3.594, 14.052], [9.406, 1.362, 21.653], [8.238, 9.19, 15.749], [7.653, 6.562, 23.588], [6.4, 2.984, 18.908], [2.507, 9.398, 19.526], [1.0, 4.927, 20.023], [4.128, 6.631, 17.763], [4.154, 3.758, 23.65], [6.106, 4.621, 15.679], [5.675, 1.243, 19.582], [5.714, 6.753, 19.428], [8.832, 5.764, 12.919], [1.56, 6.696, 17.442], [3.785, 7.834, 19.833], [9.036, 5.304, 14.575], [9.619, 3.687, 14.749], [3.564, 8.051, 15.184], [8.796, 1.108, 17.349], [10.555, 6.07, 17.019], [4.513, 9.18, 12.938], [6.857, 7.889, 15.098], [4.087, 8.147, 16.867], [4.288, 5.258, 19.973], [6.887, 1.964, 16.896], [2.425, 1.868, 14.477], [7.497, 6.063, 15.165], [9.374, 9.416, 18.666], [8.965, 2.938, 19.41], [7.852, 3.617, 16.634], [3.354, 0.434, 14.924], [3.22, 9.389, 14.13], [1.662, 9.269, 13.354], [7.024, 2.038, 13.516]]}, "run_times": ["melt and quench of 2 cells with the learned potential PET-MAD, 64 runs (166 atoms): 1,960 to 6,501 s each on 4 vCPUs (AMD EPYC, Intel Xeon).", "r²SCAN relaxation, 128 runs (166 atoms): 92 to 930 s each on 16 vCPUs (AMD EPYC, Intel Xeon).", "HSE06 single point, 4 runs (166 atoms): 463 to 975 s each on 16 vCPUs (AMD EPYC, Intel Xeon)."]}